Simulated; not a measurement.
{"formula": "LaMgAuGa2", "space_group": "Imm2", "property": "electric field gradients and quadrupole couplings", "method": {"name": "r²SCAN", "program": "dft", "known_error": "These runs use's own PAW data, which differ from the ground state's."}, "notes": ["The gradients are for atoms at rest. Vzz is the tensor's principal value of largest size. A coupling is the size of eQVzz/h, for the isotope's tabulated quadrupole moment Q (Stone, IAEA, INDC(NDS)-0833, 2021). A site's number counts its element's sites in the structure's order.", "Spin–orbit coupling is left out, which can move the gradients at and beside Au. In our tests it moved some heavy elements' by next to nothing, and Bi's in Bi₂Se₃ by over half."], "caution": "Some of these results are doubtful; see the notes after them.", "values": {"sites": {"La": {"Vzz_1e21_V_per_m2": 9.79, "asymmetry": 0.15, "isotope": "139La", "quadrupole_coupling_size_MHz": 48.8, "highest_NQR_line_MHz": 10.4}, "Mg": {"Vzz_1e21_V_per_m2": -1.14, "asymmetry": 0.58, "isotope": "25Mg", "quadrupole_coupling_size_MHz": 5.5, "highest_NQR_line_MHz": 1.56}, "Au": {"Vzz_1e21_V_per_m2": 14.3, "asymmetry": 0.07, "Vzz_axis": "along a", "isotope": "197Au", "quadrupole_coupling_size_MHz": 189, "highest_NQR_line_MHz": 94.5}, "Ga1": {"Vzz_1e21_V_per_m2": -2.79, "asymmetry": 0.03, "isotope": "69Ga", "quadrupole_coupling_size_MHz": 11.5, "highest_NQR_line_MHz": 5.77}, "Ga2": {"Vzz_1e21_V_per_m2": 1.66, "asymmetry": 0.87, "isotope": "69Ga", "quadrupole_coupling_size_MHz": 6.85, "highest_NQR_line_MHz": 3.83}}}, "structure": {"cell": {"a": 4.268, "b": 4.392, "c": 11.463}, "sites": [["La", "2a", 0, 0, 0], ["Mg", "2b", 0, 0.5, 0.2573], ["Au", "2a", 0, 0, 0.6209], ["Ga", "2a", 0, 0, 0.3975], ["Ga", "2b", 0, 0.5, 0.7571]], "relaxed_in": "r²SCAN", "starting_structure": "a calculated one from the Alexandria database"}, "ground_state": {"method": "r²SCAN", "program": "dft", "energy_above_hull_meV_per_atom": 40, "magnetic_order": "none"}, "notes_on_the_results": {"notes": ["By Löwdin's projections in the DFT code, Au's d orbitals hold 9.62 electrons, and dxy + dx²−y² − (dxz + dyz)/2 − dz² is −0.03, with z along the axis of Vzz. These counts move charge from anions to cations, so they compare only between sites with like neighbours, and to about 0.03 electron. A positive imbalance makes Vzz more positive, but uneven p orbitals, which aren't counted, often outweigh it.", "The gradient at Au is less sure than the known error says. Those of linear gold(I) were 11 to 38% too small, and those of square-planar gold(III) up to 1.9 mm/s off, most of all where the measured one is near zero.", "At La, Mg, Ga1 and Ga2, a coarser mesh of k-points may change the gradient by up to a quarter, or by 0.04 × 10²¹ V/m² where it is small.", "Where the asymmetry is near 1, Vzz's sign and axis say little."]}, "run_times": {"this_property": ["r²SCAN single point with electric field gradients (5 atoms, 3,840 k-points): 36 s on 4 vCPUs (AMD EPYC).", "r²SCAN single point with electric field gradients on a coarser k-mesh as a check (5 atoms, 1,920 k-points): 92 s on 4 vCPUs (Intel Xeon).", "r²SCAN single point (5 atoms, 864 k-points): 37 s on 4 vCPUs (Intel Xeon).", "Together these used 11 vCPU-minutes."]}}